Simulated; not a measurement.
{"formula": "TaGe2", "space_group": "I4/mmm", "property": "plasma frequency and Fermi velocity", "method": {"name": "r²SCAN", "program": "The DFT code and BoltzTraP2 26.3.1", "known_error": "In our tests on 28 metals, its plasma frequencies missed the measured ones by 13% in the median and were mostly too high, most of all in the magnets Fe and FeSn, at 1.7 and 2.6 times the measured."}, "notes": ["BoltzTraP2 interpolated the bands from 387 irreducible k-points. The sums over the Fermi surface are at 300 K, without spin–orbit coupling. The plasma frequency is Drude's, unscreened. All electrons are taken to have one mean free path λ, which isn't calculated. Correlations that make electrons heavier are left out."], "caution": "The crystal's structure or ground state is in some doubt; see the notes after the results.", "values": {"plasma_frequency_eV": 5.87, "rms_fermi_velocity_1e5_m_per_s": 9.25, "resistivity_times_mean_free_path_1e-16_ohm_m2": 13.7, "lowest_plasma_frequency_eV": 4.89, "highest_plasma_frequency_eV": 6.3, "resistivity_times_mean_free_path_along_best_axis_1e-16_ohm_m2": 12.3, "resistivity_times_mean_free_path_along_worst_axis_1e-16_ohm_m2": 17.8}, "structure": {"cell": {"a": 3.378, "c": 8.457}, "sites": [["Ta", "2a", 0, 0, 0], ["Ge", "4e", 0, 0, 0.3362]], "relaxed_in": "r²SCAN", "starting_structure": "a calculated one from the Alexandria database"}, "ground_state": {"method": "r²SCAN", "program": "dft", "energy_above_hull_meV_per_atom": 77, "magnetic_order": "none"}, "notes_on_the_results": {"notes": ["The plasma frequency is 6.30 eV in the ab plane and 4.89 along c, with a root mean square of 5.87. On their own k-mesh, these sums have 0.25 states per eV and atom at the Fermi level.", "The resistivity times λ is 12.3 × 10⁻¹⁶ Ω m² in the ab plane and 17.8 along c, with a harmonic mean of 13.7.", "The remaining notes are on the crystal's structure and ground state.", "Another structure of this formula, a measured one (COD 1528656) in space group P6_222, lies 51 meV per atom below the crystal."]}, "run_times": {"this_property": ["r²SCAN single point with band energies, 3 runs (3 atoms, 864 k-points): from 8 s (bands at 320 k-points) to 12 s (bands at 387 k-points) on 4 vCPUs (AMD EPYC), summing to 29 s.", "BoltzTraP2, band interpolation and Boltzmann transport, 2 runs (3 atoms, 4 bands): 13 s (153 irreducible k-points) and 13 s (387 irreducible k-points) on 4 vCPUs (Intel Xeon).", "Together these used 3.7 vCPU-minutes."]}}